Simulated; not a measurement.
{"formula": "Ag3Cr(PO4)2", "space_group": "C2/m", "property": "altermagnetism and spin splitting", "method": {"name": "r²SCAN+U (U = 1 eV on Cr)", "program": "dft", "known_error": "Its classing of a given order agreed with a second analysis for all 137 antiferromagnets in our tests, so it is as sure as the calculated order and structure."}, "notes": ["In the calculated order, spins are opposed in half of the Cr–Cr pairs at 5.01 Å and in all at 5.31 Å. The real crystal's pattern can be another.", "The remaining notes are on the crystal's structure and ground state.", "In our tests on oxides, the gap in r²SCAN with a U missed measured ones by 0.5 eV on average, and was about as often too wide as too narrow.", "r²SCAN+U can choose the wrong magnetic order, or give one to a crystal that really has none."], "structure": {"cell": {"a": 8.503, "b": 5.314, "c": 7.382, "beta": 95.52}, "sites": [["Ag", "2a", 0, 0, 0], ["Ag", "4i", 0.3463, 0, 0.8354], ["Cr", "2c", 0, 0, 0.5], ["P", "4i", 0.3355, 0, 0.3034], ["O", "4i", 0.2239, 0, 0.4514], ["O", "4i", 0.2454, 0, 0.1117], ["O", "8j", 0.0549, 0.265, 0.6864]], "relaxed_in": "r²SCAN+U (U = 1 eV on Cr)", "starting_structure": "a guess, made by putting other elements into another crystal's structure, and relaxing or resizing it with learned potentials"}, "values": {"is_altermagnet": false, "largest_spin_moment_within_a_sphere_μB": 2.44}, "ground_state": {"method": "r²SCAN+U", "program": "dft", "energy_above_hull_meV_per_atom": 3, "magnetic_order": "antiferromagnetic"}, "notes_on_the_results": {"notes": ["It isn't an altermagnet, since a translation takes one spin's atoms to the other's, which makes the two spins' bands the same at every k-point. None of the orders that were searched is one."]}}